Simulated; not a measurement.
{"material": "amorphous Si₇₈Al₂₂ oxynitride with 60% N", "nominal_atomic_percent": {"Al": 8.97, "N": 35.55, "O": 23.7, "Si": 31.79}, "how_its_cells_were_made": "The learned potential PET-MAD-S 1.6 cooled 6 melts of about 98 atoms (starting temperature 3800 to 4400 K) at 84 to 96 K/ps, with its pressure corrected to DFT's, to 45% of their starting temperature, and then to 300 K in a few ps. VASP, in r²SCAN+rVV10 without spin, then relaxed each glass's atoms and volume at 0 K. Springs kept the hot anions from pairing. So fast a quench leaves more disorder than a real glass has, and the composition may really crystallise or unmix.", "cell": "Number 5 of 6. One cell's values scatter about the glass's.", "atoms_in_the_cell": {"Al": 9, "N": 35, "O": 23, "Si": 31}, "structure": {"method": "A learned potential's quench, last relaxed in r²SCAN+rVV10 by our DFT code.", "cubic_cell_side_angstrom": 10.38, "positions_angstrom": {"Al": [[7.59, 10.15, 8.91], [4.38, 9.09, 2.87], [4.68, 8.08, 6.52], [2.35, 9.72, 6.69], [9.26, 3.64, 7.06], [8.73, 8.83, 2.4], [2.32, 1.8, 4.32], [9.53, 8.15, 7.2], [3.91, 5.09, 6.21]], "N": [[2.97, 3.77, 7.19], [9.36, 7.23, 8.84], [5.57, 8.13, 1.76], [6.31, 0.76, 8.1], [7.42, 3.36, 7.54], [9.32, 0.14, 2.15], [1.76, 6.15, 8.99], [7.98, 7.03, 1.21], [2.74, 8.24, 2.84], [6.9, 6.61, 3.88], [6.5, 1.73, 2.33], [6.88, 8.55, 9.56], [1.89, 5.76, 6.31], [4.6, 6.44, 7.23], [4.56, 9.87, 9.97], [10.16, 2.44, 0.6], [1.81, 8.61, 0.09], [1.3, 6.41, 4.09], [0.08, 4.52, 8.15], [9.76, 4.51, 5.41], [3.82, 2.39, 3.41], [1.89, 3.6, 4.46], [4.75, 2.14, 0.28], [5.17, 10.32, 4.08], [5.02, 4.25, 8.95], [6.27, 8.62, 5.86], [3.73, 1.57, 8.38], [4.32, 7.08, 9.89], [9.63, 2.54, 3.38], [1.67, 3.46, 1.87], [6.86, 5.85, 9.11], [2.12, 0.94, 0.24], [3.66, 5.29, 2.93], [10.22, 7.77, 2.14], [7.38, 1.01, 5.68]], "O": [[8.69, 7.34, 5.92], [7.36, 3.92, 4.18], [2.45, 3.45, 9.76], [4.08, 9.55, 7.36], [1.99, 6.54, 1.26], [5.05, 2.31, 6.25], [7.17, 3.38, 10.37], [7.77, 9.04, 3.96], [4.06, 0.23, 2.01], [9.51, 4.83, 2.59], [1.53, 10.04, 8.16], [7.78, 0.92, 10.38], [2.63, 1.08, 5.96], [1.29, 0.75, 3.44], [9.76, 0.14, 4.95], [8.82, 9.83, 7.46], [0.76, 8.38, 6.36], [6.11, 5.16, 2.19], [5.12, 4.78, 5.03], [10.04, 5.5, 0.33], [9.69, 1.93, 6.89], [3.03, 8.26, 5.64], [10.06, 10.32, 9.95]], "Si": [[6.18, 5.01, 3.87], [1.68, 7.28, 5.54], [4.76, 0.22, 8.43], [1.02, 4.9, 5.01], [3.99, 2.99, 9.35], [6.76, 4.12, 8.96], [7.43, 7.71, 5.03], [1.3, 10.08, 9.73], [6.56, 10.04, 4.93], [6.52, 6.77, 2.18], [2.61, 7.08, 10.1], [2.61, 6.5, 2.93], [2.94, 3.81, 3.08], [5.36, 8.42, 0.05], [6.53, 1.98, 6.9], [9.51, 6.3, 1.63], [1.45, 8.17, 1.7], [5.11, 5.99, 8.75], [8.96, 0.67, 6.26], [7.83, 7.14, 9.67], [3.81, 0.71, 0.49], [1.75, 4.84, 7.8], [1.55, 2.55, 0.42], [6.43, 2.14, 0.76], [8.94, 3.91, 4.09], [9.32, 0.93, 0.65], [3.52, 2.22, 6.86], [10.37, 3.34, 2.07], [0.03, 5.9, 9.16], [5.05, 1.32, 3.03], [10.06, 0.87, 3.51]]}}, "density": {"method": "The volume that VASP's r²SCAN+rVV10 gave after the learned potential's quench.", "known_error": "It was 4% from the measured density (root mean square) in 45 oxide glasses and dense films.", "g_per_cm3": 2.93}, "thermal_conductivity": {"method": "Calculated by the harmonic theory of Allen and Feldman, in r²SCAN+rVV10 without spin, by our plane-wave PAW DFT code. That relaxed the cell's atoms again at its volume, to 0.003 eV/Å, and found its force constants by perturbation theory, at 500 eV and Γ. They were interpolated to 4×4×4 wavevectors, with the long-ranged forces of the Born charges. A mode's diffusivity sums its couplings to the others by the heat flux, and we gave that sum's delta function a Gaussian's standard deviation of 1.7 meV, which is four spacings of the lower half of the modes. The modes have Bose–Einstein statistics, and the structure is frozen at every temperature. Anharmonicity, the long free paths of sound waves, any electrons' heat and a film's interfaces are left out.", "known_error": "It usually reads low, and it failed its check on films. For about 55 bulk oxide glasses at room temperature, it gave a median 0.8 of the measured value, and 0.65 to 1.1 for eight in ten. About a quarter of those were measured as diffusivities, which we multiplied by our own heat capacities. For 19 oxide and nitride films the median was 0.8 too, but that range was 0.5 to 1.6, and it predicted the changes between one laboratory's films no better than assuming none. In–Zn and In–Ga–Zn oxides read 0.45 to 0.75, and no oxide of Hf or Zr could be checked. Other temperatures are nearly unchecked, and the cold values can be much lower still, as Si₃N₄'s was at 100 K.", "cautions": ["Some of these results are doubtful; see the notes after them."], "at_300_k_w_per_m_k": 1.25, "along_x_y_and_z_at_300_k_w_per_m_k": [1.25, 1.36, 1.15], "by_temperature_w_per_m_k": {"100 K": 0.483, "150 K": 0.765, "200 K": 0.978, "250 K": 1.14, "300 K": 1.25, "400 K": 1.41, "500 K": 1.51, "600 K": 1.57}, "notes_on_the_results": {"cautions": ["In this cell, halving or doubling the Gaussian changes the value at 100 K by 14%."]}}, "dielectric_response": {"method": "Perturbation theory in r²SCAN+rVV10 by our DFT code, on a shifted 2×2×2 mesh, with the ions' part from the harmonic modes at Γ. One soft mode can dominate that part in a cell.", "known_error": "These weren't themselves checked against measurements. In 356 oxide cells both constants were a median 2% above those of a method in VASP, whose static constant erred by about 25% against measured oxides. That one was 1.6 to 1.8 times too high for five of nine films with much La or Zr, and only 0.4 to 0.6 of the four highest measured constants, those of Nb₂O₅, SrTa₂O₆, LaLuO₃ and a bismuth borate.", "electronic_dielectric_constant": 3.45, "static_dielectric_constant": 7.43, "mean_born_charges_e": {"Al": 2.87, "N": -2.26, "O": -1.95, "Si": 3.16}}, "run_times": ["r²SCAN+rVV10 relaxation, perturbation theory with a field and Allen–Feldman sums in our DFT code (98 atoms): 291 s on 16 vCPUs (AMD EPYC)."]}